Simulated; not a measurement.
{"formula": "La2NiSi", "space_group": "Amm2", "property": "Bader charges", "method": {"name": "r²SCAN, with Bader's analysis of the density", "program": "our DFT code", "known_error": "In our tests on over 100 crystals, our DFT code's and VASP's mean charges of an element differed by 0.01 e in the median, and by about 0.3 e at most, in perchlorates, where our DFT code's match a calculation with all the electrons."}, "notes": ["A Bader charge is not an oxidation state: in a salt it's usually smaller, and in an alloy it also counts how the atoms share the space.", "Our own script averages the atoms' charges, and gives any maximum of the density on a bond between two like atoms of a non-metal or metalloid to those atoms.", "Electrons between the atoms, as in an electride, count as an atom's unless the density has a maximum there."], "values": {"mean_charges_e": {"La": 1.15, "Ni": -1.11, "Si": -1.19}, "mean_basin_volumes_Å3": {"La": 25.3, "Ni": 21.0, "Si": 25.1}}, "structure": {"cell": {"a": 4.232, "b": 4.63, "c": 9.877}, "sites": [["La", "2a", 0, 0, 0], ["La", "2b", 0.5, 0, 0.3046], ["Ni", "2a", 0, 0, 0.7073], ["Si", "2b", 0.5, 0, 0.6113]], "relaxed_in": "r²SCAN", "starting_structure": "a calculated one from the Alexandria database"}, "ground_state": {"method": "r²SCAN", "program": "our DFT code", "energy_above_hull_meV_per_atom": 33, "magnetic_order": "none"}, "run_times": {"this_property": ["Our DFT code, r²SCAN single point with Bader charges (4 atoms, 2,200 k-points): 54 s on 4 vCPUs (AMD EPYC)."]}}